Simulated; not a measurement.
{"property": "how strain changes a point defect's energies", "host": "fluorite-type CoSi2", "formula": "CoSi2", "defect": "Hf on a site of Co", "symbol": "Hf_Co", "method": "Plane-wave PAW DFT, in a supercell of 96 sites with 6×6×6 k-points, Methfessel–Paxton smearing of 0.2 eV and the defect's own symmetry, at 0 K and without vibrations, dispersion or spin–orbit coupling. It started on that site and was rattled and relaxed, and no other site was searched. PBEsol relaxed the atoms to 0.005 eV/Å without strain, and to 0.01 at each strain of the series. r²SCAN and RPBE each moved the atoms again, without strain. Each method has its own lattice and elastic constants, and its cutoff's middle is 390 eV in PBEsol, 570 eV in r²SCAN and 390 eV in RPBE. Each relaxed cell was searched for lower electronic states of that symmetry. A strained one starts from the unstrained structure and magnetic order, so another form may come lower under strain. Dipoles come from the stress less the perfect supercell's, averaged over the defect's own symmetry.", "known_error": "On about 4×4×4 k-points the main method (PBEsol, or RPBE in Fe, Co and Ni) missed 63 measured volumes of solutes and vacancies in elemental metals by just over 25% of their mean size on average, with every clear sign right, which narrowly fails a mark that was set beforehand. It was worst in iron and for both vacancies that were checked, whose contractions came out about twice the measured ones. No compound was checked. The series' departures from straight lines depend on the k-mesh, and are unsure.", "definitions": "Strain and stress are positive in tension. The conventional cell's a lies along x and its b in the plane of x and y, and tensors are listed as xx, yy, zz, yz, xz and xy. The elastic dipole is minus the formation energy's slope in the strain, with the atoms' chemical potentials fixed. The relaxation volume is that energy's slope in the pressure, where 1 Å³ is 6.24 meV/GPa. It's the crystal's change of volume at a fixed number of sites. An atom's listed neighbours are only its nearest, and may leave out bonds that are over about a tenth longer. Under biaxial strain the crystal is a film on the named plane with a free face, and under uniaxial stress a bar along the named direction with free sides, both by linear elasticity. Slopes are for the printed orientation under each equivalent plane or direction. The series takes at each sign the one that lowers the energy most, as if the defect could turn.", "notes": [], "host_crystal": {"space_group": "Fm-3m", "a_b_c_Å": {"PBEsol": [5.312, 5.312, 5.312], "r²SCAN": [5.315, 5.315, 5.315], "RPBE": [5.391, 5.391, 5.391]}, "volume_per_atom_Å3": {"PBEsol": 12.49, "r²SCAN": 12.51, "RPBE": 13.05}, "bulk_modulus_GPa": {"PBEsol": 194, "r²SCAN": 197, "RPBE": 171}, "elastic_constants_in_PBEsol_GPa": {"C11": 263, "C12": 160, "C44": 96}}, "structure_in_PBEsol": {"point_group_within_0.04_Å": "4mm", "in_words": "One Hf has 4 Si at 2.44 Å, and lies 0.98 Å from a site of Co, which in the perfect crystal has 8 neighbours at a mean 2.30 Å. The host's other largest moves are Si by 0.53 Å, Si by 0.53 Å, Si by 0.53 Å and Si by 0.53 Å.", "nearest_atoms_Å": ["Hf 0.00 0.00 0.00", "Si -1.69 -1.69 -0.49", "Si 1.69 1.69 -0.49", "Si -1.69 1.69 -0.49", "Si 1.69 -1.69 -0.49"]}, "Bader_charges_and_volumes_in_PBEsol": "Hf +1.02 e and 14.0 Å³; the perfect host's Co -1.17 e and 13.5 Å³; the perfect host's Si +0.58 e and 12.0 Å³", "elastic_dipole_eV": {"PBEsol": [25.7, 25.7, 5.1, 0.0, 0.0, 0.0], "r²SCAN": [26.9, 26.9, 6.8, 0.0, 0.0, 0.0], "RPBE": [24.4, 24.4, 5.8, 0.0, 0.0, 0.0]}, "relaxation_volume_Å3": {"PBEsol": 15.5, "r²SCAN": 16.4, "RPBE": 17.0}, "slopes_of_the_formation_energy": {"meV_per_%_of_biaxial_strain": {"(0 0 1)": {"PBEsol": -451, "r²SCAN": -457, "RPBE": -415}, "(0 1 0), (1 0 0)": {"PBEsol": 5, "r²SCAN": -13, "RPBE": 4}}, "meV_per_%_of_strain_under_uniaxial_stress": {"[1 0 0], [0 1 0]": {"PBEsol": -140, "r²SCAN": -143, "RPBE": -128}, "[0 0 1]": {"PBEsol": 143, "r²SCAN": 134, "RPBE": 130}}}, "agreement_of_the_methods": "Each of the defect's volumes and slopes has 3 methods. Of the 5 that aren't close to zero, they differ on the sign of 1 (the biaxial slope for the defect on (0 1 0)), and their range is a median 9% of the largest size.", "series_in_PBEsol": {"hydrostatic_pressure": {"volume_change_%": [-1.5, 0.0, 1.5], "pressure_GPa": [3.02, 0.0, -2.81], "defect": {"change_in_formation_energy_meV": [285, 0, -280], "mean_distance_from_Hf_to_its_4_nearest_Si_Å": [2.425, 2.44, 2.454]}}, "biaxial_strain_on_(0 0 1)_unless_another_is_named": {"strain_%": [-2.0, -1.0, 0.0, 1.0, 2.0], "stress_GPa": [-4.57, -2.27, 0.0, 2.28, 4.63], "volume_change_per_unit_strain": 0.78, "defect": {"plane": ["(0 1 0)", "(0 1 0)", null, "(0 0 1)", "(0 0 1)"], "change_in_formation_energy_meV": [-13, -7, 0, -449, -893], "mean_distance_from_Hf_to_its_4_nearest_Si_Å": [2.429, 2.433, 2.44, 2.448, 2.458]}}, "uniaxial_stress_along_[1 0 0]_unless_another_is_named": {"strain_%": [-1.0, 0.0, 1.0], "stress_GPa": [-1.47, 0.0, 1.36], "volume_change_per_unit_strain": 0.24, "defect": {"direction": ["[0 0 1]", null, "[1 0 0]"], "change_in_formation_energy_meV": [-148, 0, -138], "mean_distance_from_Hf_to_its_4_nearest_Si_Å": [2.438, 2.44, 2.442]}}}, "run_times": ["PBEsol relaxation, in the DFT code (96 atoms): 48 s on 16 vCPUs (Intel Xeon).", "PBEsol relaxation and search for lower states of the perfect supercell, in the DFT code (96 atoms): 55 s on 16 vCPUs (AMD EPYC).", "PBEsol relaxation and search for lower states, in the DFT code (96 atoms): 468 s on 16 vCPUs (AMD EPYC).", "PBEsol relaxations and searches for lower states under strain of the perfect supercell, in the DFT code, 5 runs (96 atoms): 101 to 382 s each on 16 vCPUs (AMD EPYC).", "PBEsol relaxations and searches for lower states under strain, in the DFT code, 3 runs (96 atoms): 574 to 1,832 s each on 16 vCPUs (AMD EPYC, Intel Xeon).", "r²SCAN relaxation and search for lower states of the perfect supercell, in the DFT code (96 atoms): 144 s on 16 vCPUs (AMD EPYC).", "r²SCAN relaxation and search for lower states, in the DFT code (96 atoms): 1,209 s on 16 vCPUs (Intel Xeon).", "RPBE relaxation and search for lower states of the perfect supercell, in the DFT code (96 atoms): 84 s on 16 vCPUs (AMD EPYC).", "RPBE relaxation and search for lower states, in the DFT code (96 atoms): 405 s on 16 vCPUs (AMD EPYC)."]}